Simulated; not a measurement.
{"formula": "C26H32N8O6S2", "space_group": "P-1", "property": "orbital make-up of the electronic states", "method": {"name": "r²SCAN+rVV10, with Löwdin's projections of the states", "program": "our DFT code", "known_error": "In our tests on 61 crystals, our DFT code and VASP agreed within 0.05 eV on a centre and 1 point on a share nine times in ten, but another choice of orbitals often changes a share by 10 to 60% of itself, and typically moves a centre by 0.1 eV, or by 0.3 for an early metal's d and 0.7 for a metal's p."}, "notes": ["Our DFT code projects the states on free atoms' orbitals, made orthogonal by Löwdin's method, and our own script averages over energy, so counts and shares are approximate.", "A shell's centre is the mean energy of the middle 80% of its filled states, over all its element's atoms, and its marks are the means around their 10% and 90% points. Its count includes its share of the bonds, so a formally empty shell has one too.", "Energies are from the valence-band top, and states are counted down to −12 eV. A shell may have gaps between its marks, so its centre is a mean and needn't be a level. Weight in a distant band can pull a mark far out, and the centre too.", "The shares of the highest filled and the lowest empty state are means over any states that are degenerate with them. Those within 0.3 eV can differ, since a flatter band nearby can outweigh that state.", "The rest of the states lies in shells that aren't named, such as most elements' outer s, or in no orbital, as between the atoms.", "The remaining notes are on the crystal's structure and ground state.", "In a crystal of molecules, the gap in r²SCAN+rVV10 was typically 35 to 45% narrower than by G₀W₀ in our tests."], "caution": "Some of these results are doubtful; see the notes after them.", "values": {"filled_shells": {"C 2p": {"electrons_per_atom": 2.7, "centre_eV": -5.47, "lower_mark_eV": -9.6, "upper_mark_eV": -1.8}, "H 1s": {"electrons_per_atom": 0.6, "centre_eV": -6.24, "lower_mark_eV": -10.3, "upper_mark_eV": -3.2}, "O 2p": {"electrons_per_atom": 4.7, "centre_eV": -4.22, "lower_mark_eV": -7.9, "upper_mark_eV": -1.9}, "N 2p": {"electrons_per_atom": 3.8, "centre_eV": -5.01, "lower_mark_eV": -10.0, "upper_mark_eV": -1.1}, "S 3p": {"electrons_per_atom": 1.5, "centre_eV": -7.86, "lower_mark_eV": -10.9, "upper_mark_eV": -4.6}}, "shares_within_0.3_eV_of_the_valence_band_top_percent": {"C 2p": 54, "N 2p": 40, "O 2p": 3, "the rest": 2}, "shares_within_0.3_eV_of_the_conduction_band_bottom_percent": {"C 2p": 60, "N 2p": 31, "H 1s": 4, "the rest": 5}, "shares_of_the_highest_filled_state_percent": {"C 2p": 54, "N 2p": 42, "O 2p": 2, "the rest": 2}, "shares_of_the_lowest_empty_state_percent": {"C 2p": 58, "N 2p": 33, "H 1s": 3, "the rest": 5}}, "structure": {"cell": {"a": 7.655, "b": 8.003, "c": 12.461, "alpha": 91.64, "beta": 95.03, "gamma": 104.96}, "sites": [["C", "2i", 0.0021, 0.2656, 0.3509], ["C", "2i", 0.0453, 0.7376, 0.9772], ["C", "2i", 0.0673, 0.7249, 0.0886], ["C", "2i", 0.0784, 0.9068, 0.6892], ["C", "2i", 0.0907, 0.6089, 0.6619], ["C", "2i", 0.1295, 0.3186, 0.0736], ["C", "2i", 0.2385, 0.3853, 0.9122], ["C", "2i", 0.2495, 0.7745, 0.1514], ["C", "2i", 0.2567, 0.9475, 0.742], ["C", "2i", 0.2674, 0.6522, 0.7137], ["C", "2i", 0.3495, 0.8221, 0.7535], ["C", "2i", 0.3934, 0.8417, 0.4532], ["C", "2i", 0.4216, 0.1378, 0.4868], ["H", "2i", 0.0289, 0.4769, 0.6312], ["H", "2i", 0.051, 0.1534, 0.7044], ["H", "2i", 0.1418, -0.0041, 0.3561], ["H", "2i", 0.1384, 0.2988, 0.3916], ["H", "2i", 0.1594, 0.787, 0.9313], ["H", "2i", 0.1571, 0.3159, 0.1603], ["H", "2i", 0.2584, 0.8823, 0.2094], ["H", "2i", 0.2696, 0.6659, 0.1979], ["H", "2i", 0.287, 0.8054, 0.5084], ["H", "2i", 0.3211, 0.0803, 0.7704], ["H", "2i", 0.358, 0.811, 0.0987], ["H", "2i", 0.3167, 0.1113, 0.543], ["H", "2i", 0.3699, 0.7424, 0.3878], ["H", "2i", 0.4174, 0.2552, 0.4454], ["H", "2i", 0.4877, 0.8551, 0.7916], ["H", "2i", 0.5108, 0.5085, 0.9046], ["O", "2i", 0.2937, 0.3451, 0.6631], ["O", "2i", 0.3832, -0.0003, 0.4054], ["O", "2i", 0.4226, 0.427, 0.2799], ["N", "2i", 0.0112, 0.9696, 0.3227], ["N", "2i", 0.0763, 0.3348, 0.8557], ["N", "2i", 0.2731, 0.3824, 0.0196], ["N", "2i", 0.3896, 0.4473, 0.8583], ["S", "2i", 0.387, 0.4972, 0.7295]], "relaxed_in": "r²SCAN+rVV10", "starting_structure": "a measured one from the Crystallography Open Database"}, "ground_state": {"method": "r²SCAN+rVV10", "program": "our DFT code", "energy_above_hull_meV_per_atom": 222, "magnetic_order": "none"}, "notes_on_the_results": {"notes": ["What a shell has below the lowest energy that is counted, as in the 2s bands of N, O and F, is left out, so its count can be short. That limit may run through a band here, so the marks and centres of H 1s and S 3p may depend on it."]}, "run_times": {"this_property": ["Our DFT code, r²SCAN+rVV10 single point with density of states (74 atoms, 48 k-points, 280-point k-mesh for the density of states): 3.3 min on 16 vCPUs (AMD EPYC)."]}}